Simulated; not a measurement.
{"step": "SiH2I2* → SiHI2* + H*", "covered_by": "CH3*, 6 in the cell, or 4.8 a nm²", "face": "tetragonal WSi₂(112)", "about": "Part of a network of reactions for the thermal atomic layer deposition of WSi2 on itself. The slab was cut from the crystal at rev-vdW-DF2's lattice (a = 3.226, c = 7.858 Å), and is 8.4 Å thick, with its lowest 57% of atoms held and Si outermost. In rev-vdW-DF2 it had the lowest surface energy of 19 endings of 9 low-index faces that aren't polar, each in its smallest cell, at chemical potentials midway between those of the film's equilibria with its two neighbouring solids. In rev-vdW-DF2's tests of this slab with Cl, CO and an adatom, a finer k-mesh than the energies' moved an energy of adsorption by up to 0.005 eV (0.3%), a wider cell (where the site was the same) by 0.04 eV (2.4%), and more held layers by 0.09 eV (5.5%), where the percentages are of those energies' mean size. Its outer atoms shift off their symmetric places, in patterns that lie within 0.02 eV a cell of one another. The film is taken to be this form of the crystal, though it may grow in another, or be amorphous.", "method": "Plane-wave PAW DFT in our DFT code. rev-vdW-DF2 made the structures and vibrations, from starts that learned potentials proposed, and r²SCAN+rVV10, optB88-vdW and RPBE are single points on those structures. optB88-vdW is close kin to rev-vdW-DF2, so their agreement shows little. RPBE has no dispersion, so it binds large fragments too weakly, to the slab and to each other. A star marks what is adsorbed. Energies are electronic, with no zero-point energy unless they say so. PET-MAD ran with D3 dispersion. The slab is W24Si60, with its lowest 48 atoms held, in a cell of 1.24 nm² by 27.5 Å, with a dipole correction. Its k-mesh is 2×2 shifted for structures and 3×3 for energies, which are extrapolated from a Gaussian smearing of 0.2 eV. Each energy had a search for lower electronic states. rev-vdW-DF2's also tested for a magnet, and the other methods have spin only where it found one. In a bond or a structure the slab's atoms are marked (s) and the layer's (l), and z is from the slab's highest atom under the layer alone. Atoms count as bonded within 1.22 times the sum of their covalent radii plus 0.1 Å, and hollows of different stacking aren't told apart. Wavenumbers are with the slab held still, so by the reduced mass the stretch of a bond to one of its atoms is too low, by up to about half where that atom is much the lighter. The layer is held still too, so the stretch of a heavy atom's bond to one of its light atoms can be several times too low. The layer's copies are spectators, and whatever the equation names is added to them. Every structure has that same count, which stay whole on the slab but are arranged anew, and its energy is taken against the layer alone, as its own search arranged it, which needn't be the lowest way. What is added can squeeze the spectators into the rest of a small cell, which can cost more than on a wide face at this coverage. Only a metal atom that is added, bare or in a complex, may bond to spectators, and not if one of its ligands is their like. Any other bond to one counts as another species, and so as another step. Whether such a layer would form, or last at a process's temperature, isn't tested here. Each reactant and product is at its lowest found, in a cell of its own with the whole layer. But SiH2I2* was sought by landing the free molecule, so a lower form may lie behind a barrier. A path may pass through such a form, and the values still count from the given one.", "the_layer_alone_in_rev-vdW-DF2": {"copies_by_their_bonds": {"C to 1 Si": 6}}, "search": "The learned potential PET-MAD began 18 scans and 40 guesses with the bonds half made, tried tops in 64 further arrangements of the spectators, and refined the lowest. DFT tried 2 of its lowest paths, and a lower one may exist. Moves between sites, of the spectators too, are taken to be faster than the step.", "known_errors": ["Against 15 barriers of small molecules on Ru, Rh, Ir and NiAl, derived from measurements (three are those of functionals that match molecular beams, one of them RPBE), the mean absolute error was 0.41 eV (46% of the mean size) in rev-vdW-DF2, 0.50 (55%) in r²SCAN+rVV10, 0.35 (39%) in optB88-vdW and 0.16 (18%) in RPBE. On average rev-vdW-DF2 put the 7 from the gas 0.56 eV (77%) too low, the 5 splittings on the surface 0.29 eV (31%) too low and the 3 recombinations 0.28 eV (22%) too high. In rev-vdW-DF2, 29 differences between them of over 0.2 eV (0.87 on average) were 58% off, and 86% had the right sign. So rev-vdW-DF2 missed our pass mark (0.2 eV and 25%, with differences under 50% off and 85% right in sign). RPBE met it. Trends between faces are barely tested. No measured case had a halogen, a precursor or a large ligand, or was on Mo or a silicide.", "That check is of clean faces. Among spectators only two values were checked, water's binding among O on Ru and CO's barrier to burning among O on Rh (with 0.44 of a layer, against the measured 0.5), and the mean absolute error was 0.18 eV (20% of the mean size) in rev-vdW-DF2, 0.33 (37%) in r²SCAN+rVV10, 0.18 (21%) in optB88-vdW and 0.27 (30%) in RPBE. These are too few for a pass.", "A lower arrangement may exist. A fragment that is no step's reactant has seldom had such a start.", "Of 161 random states and tops on covered faces, a search twice as long from another seed found one lower by over 0.1 eV for 29 (18%), by 1.12 eV at most, and only a higher one for 25. It found one for 1 of the 2 that had none.", "In 14 random cases with no spin in the narrower cells, VASP's r²SCAN+rVV10 gave the saddles' heights over their two ends within 0.008 eV of this program's on average (1.0% of their mean size), and 0.04 eV at worst."], "outcome": "The top is a saddle that was converged on DFT's forces, with a negative curvature along its mode. DFT relaxations from its two sides gave the structures before and after it. Those could stop at 0.05 eV/Å, so either may be a shelf and no true minimum.", "top_above_the_reactants_eV": {"covered": {"rev-vdW-DF2": 1.1, "r²SCAN+rVV10": 1.22, "optB88-vdW": 1.09, "RPBE": 2.1, "range": "1.01 eV, 73% of their mean size (0.13 eV without RPBE)"}, "clean": {"rev-vdW-DF2": 0.18, "r²SCAN+rVV10": 0.25, "optB88-vdW": 0.22, "RPBE": 0.28}}, "top_above_the_free_molecule_eV": {"covered": {"rev-vdW-DF2": 0.78, "r²SCAN+rVV10": 0.86, "optB88-vdW": 0.64, "RPBE": 2.27, "range": "1.63 eV, 143% of their mean size (0.22 eV without RPBE)", "signs": "agree"}, "clean": {"rev-vdW-DF2": -0.45, "r²SCAN+rVV10": -0.41, "optB88-vdW": -0.48, "RPBE": 0.46}}, "top_above_the_products_eV": {"covered": {"rev-vdW-DF2": 1.34, "r²SCAN+rVV10": 1.54, "optB88-vdW": 1.27, "RPBE": 0.88, "range": "0.66 eV, 52% of their mean size (0.27 eV without RPBE)"}, "clean": {"rev-vdW-DF2": 1.5, "r²SCAN+rVV10": 1.71, "optB88-vdW": 1.53, "RPBE": 1.55}}, "reaction_energy_eV": {"covered": {"rev-vdW-DF2": -0.23, "r²SCAN+rVV10": -0.32, "optB88-vdW": -0.18, "RPBE": 1.22, "range": "1.54 eV, 316% of their mean size (0.14 eV without RPBE)", "signs": "differ, but only by RPBE's"}, "clean": {"rev-vdW-DF2": -1.31, "r²SCAN+rVV10": -1.46, "optB88-vdW": -1.31, "RPBE": -1.27}}, "rise_of_the_top_from_the_clean_face_eV": {"rev-vdW-DF2": 1.22, "r²SCAN+rVV10": 1.28, "optB88-vdW": 1.12, "RPBE": 1.81, "range": "0.69 eV, 51% of their mean size (0.16 eV without RPBE)", "signs": "agree"}, "rates": {"about": "By transition-state theory, at kT/h over the highest in free energy of the top and the two sides, with no tunnelling, diffusion or count of equivalent paths. Where two fragments meet, a constant is per site, and is to be multiplied by both coverages. The adsorbate's atoms vibrate harmonically on a rigid slab, with imaginary modes and those under 50 cm⁻¹ raised to that, which understates the entropy of what is loosely bound. They leave out the layer's own vibrations and the entropy of its arrangements.", "°C": [200, 300, 400], "forward": {"rev-vdW-DF2_zero_point_change_to_the_top_eV": -0.12, "rev-vdW-DF2_prefactor_over_the_top_at_300_°C_per_s": "2.7e+12", "log10_rate_constant_per_s": {"rev-vdW-DF2": [1.9, 3.8, 5.1], "r²SCAN+rVV10": [0.7, 2.8, 4.3], "optB88-vdW": [2.0, 3.9, 5.2], "RPBE": [-8.7, -4.9, -2.3], "range": [10.7, 8.8, 7.5], "range_without_RPBE": [1.3, 1.1, 0.9]}}, "backward": {"rev-vdW-DF2_zero_point_change_to_the_top_eV": -0.08, "rev-vdW-DF2_prefactor_over_the_top_at_300_°C_per_s": "1.4e+13", "log10_rate_constant_per_s": {"rev-vdW-DF2": [-0.3, 2.1, 3.8], "r²SCAN+rVV10": [-2.4, 0.3, 2.3], "optB88-vdW": [0.4, 2.7, 4.3], "RPBE": [4.6, 6.1, 7.2], "range": [7.0, 5.8, 4.9], "range_without_RPBE": [2.8, 2.4, 2.0]}}, "from_the_gas": {"about": "Of an ideal gas that is trapped at every collision, and then either leaves or takes this step, on 15 sites a nm². It assumes a free way to where the path begins, which may be a ready hole in the layer, so the real chance may be orders of magnitude lower.", "collisions_per_site_and_s_at_10_Pa": [4800.0, 4400.0, 4000.0], "log10_chance_per_collision_if_the_way_in_is_free": {"rev-vdW-DF2": [-12.1, -10.6, -9.5], "r²SCAN+rVV10": [-12.9, -11.3, -10.1], "optB88-vdW": [-10.6, -9.3, -8.4], "RPBE": [-27.9, -23.7, -20.6], "range": [17.3, 14.4, 12.2], "range_without_RPBE": [2.3, 2.0, 1.7]}}}, "in_rev-vdW-DF2": {"apart": {"SiH2I2*": "it lies clear of the slab", "H*": "H to 1 W", "SiHI2*": "Si to 1 Si and 1 W"}, "along_the_path": {"before": {"eV_against_the_top_on_the_structures_mesh": -0.38, "parting_Si2–H3_Å": 1.49, "bonded": "no bond to the slab"}, "top": {"eV_against_the_top_on_the_structures_mesh": 0.0, "parting_Si2–H3_Å": 1.71, "bonded": "Si to 1 Si; H to 1 Si"}, "after": {"eV_against_the_top_on_the_structures_mesh": -1.26, "parting_Si2–H3_Å": 3.45, "bonded": "Si to 1 Si; H to 1 W"}}, "at_the_top": {"bonds_to_the_slab_Å": {"Si2–Si(s)": [2.54], "H3–Si(s)": [1.84]}, "own_bonds_Å": {"I1–Si2": 2.53, "Si2–H3": 1.71, "Si2–H4": 1.49, "Si2–I5": 2.51}, "bader_charge_e": -0.35, "bader_charges_e": {"I1": -0.45, "Si2": 1.64, "H3": -0.48, "H4": -0.62, "I5": -0.43}, "work_function_eV": {"the_layer_alone": 4.12, "with_it": 4.65}, "wavenumbers_cm-1": "319i 23 37 47 50 62 90 207 310 368 586 660 696 988 2119", "to_the_nearest_spectators_Å": ["I5–H(l) 2.99", "I5–H(l) 3.02", "H4–H(l) 3.11"], "structure_Å": "I1 0.00 0.00 3.67; Si2 0.42 1.88 2.03; H3 -0.35 0.96 0.81; H4 1.89 1.84 1.80; I5 -0.08 3.96 3.34; Si(s) -0.59 2.47 -0.22; H(l) -2.63 5.19 2.39; H(l) 2.75 4.33 2.37; H(l) 4.98 1.91 2.21"}}, "notes": ["The two faces' tops are bound in unlike ways, so their difference includes a change of path.", "In RPBE the reactant lies above the free molecule at this structure, so barriers and rates from that state mean little there."], "doubts": ["Some of these results are doubtful; see the notes after them."], "notes_on_the_results": {"doubts": ["SiHI2*, with the layer, moves an atom of the slab by about 1.03 Å, so it doesn't simply lie on the face as that was cut.", "In rev-vdW-DF2 2 of 5 starts of SiHI2* on the clean face didn't stay as they were. The lowest of those became SiI2* + H*, 0.41 eV below the given state, which may be short-lived.", "The top, with the layer, moves an atom of the slab by about 0.88 Å, so it doesn't simply lie on the face as that was cut."]}, "run_times": ["a search for a fragment's layers with the learned potential PET-MAD (156 atoms): 7,983 s on 16 vCPUs (AMD EPYC).", "anneals by molecular dynamics, and relaxations with a learned potential, and not DFT (108 atoms): 103 s on one shared H100.", "relaxations with a learned potential, and not DFT (108 atoms): 1 s on one shared H100.", "rev-vdW-DF2 relaxation of a slab in our DFT code, 2 runs (108 atoms): 119 to 622 s each on 16 vCPUs (AMD EPYC, Intel Xeon).", "rev-vdW-DF2 single point on a slab in our DFT code, with a search for lower electronic states, 4 runs (108 to 113 atoms): 53 to 479 s each on 16 vCPUs (AMD EPYC, Intel Xeon).", "a search for a fragment's poses with the learned potential PET-MAD (89 atoms): 413 s on 16 vCPUs (AMD EPYC).", "a search for a step's saddles with the learned potential PET-MAD, 2 runs (89 to 113 atoms): 2,203 to 2,688 s each on 16 vCPUs (Intel Xeon).", "a search for a fragment's poses among spectators with the learned potential PET-MAD (113 atoms): 880 s on 16 vCPUs (Intel Xeon).", "rev-vdW-DF2 search for a saddle and its ends in our DFT code, with the learned potential PET-MAD choosing the steps (113 atoms): 1,214 s on 16 vCPUs (Intel Xeon).", "r²SCAN+rVV10 single point on a slab in our DFT code, with a search for lower electronic states, 2 runs (108 to 113 atoms): 238 to 257 s each on 16 vCPUs (Intel Xeon).", "optB88-vdW single point on a slab in our DFT code, with a search for lower electronic states, 2 runs (108 to 113 atoms): 39 to 154 s each on 16 vCPUs (AMD EPYC, Intel Xeon).", "RPBE single point on a slab in our DFT code, with a search for lower electronic states, 2 runs (108 to 113 atoms): 44 to 68 s each on 16 vCPUs (Intel Xeon).", "rev-vdW-DF2 force constants of an adsorbate by finite differences in our DFT code (113 atoms): 1,270 s on 16 vCPUs (Intel Xeon)."]}